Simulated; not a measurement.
{"formula": "ZrMnP", "space_group": "Pnma", "property": "surface energy and work function", "of": {"face": "(2 1 0)", "termination": "P, with Zr at 0.23 Å beneath it as cut"}, "method": {"name": "r²SCAN on a slab", "program": "dft", "known_error": "In our r²SCAN tests on four faces of Fe and Ni, work functions were 0.25 to 1.0 eV too low, and Fe's mean surface energy matched measurement; other magnets' are untested."}, "notes": ["The slab was started in the crystal's magnetic order, and no other was tried at the face.", "The surface stress is rough: in our test on one face of a metal, it went from 0.8 to 1.9 N/m with the mesh and the thickness.", "The moments are sizes, for each element's outermost atoms, however deep those lie. Each is within a sphere whose radius is about 0.4 of its atom's shortest bond, so a change in that bond at the face changes the value by that alone.", "The slab is bare and stoichiometric. A learned potential (PET-OMat) chose its cut and starting positions, from which r²SCAN relaxed it. A reconstruction may have been missed, and no other thickness was tried.", "The remaining notes are on the crystal's structure and ground state.", "r²SCAN can give a metal moments that are too large, or that the real one lacks, and can choose the wrong order."], "caution": "The crystal's structure or ground state is in some doubt; see the notes after the results.", "values": {"surface_energy_J_per_m2": 1.67, "work_function_eV": 3.96, "tensile_surface_stress_averaged_over_directions_N_per_m": 0.4, "outer_atoms_move_out_from_slab_middle_A": {"P": 0.04}, "moment_within_spheres_of_topmost_atoms_μB": {"Mn": 3.31}, "their_moment_within_spheres_in_the_crystal_μB": {"Mn": 2.49}}, "structure": {"cell": {"a": 6.451, "b": 3.631, "c": 7.586}, "sites": [["Zr", "4c", 0.033, 0.25, 0.1761], ["Mn", "4c", 0.1346, 0.25, 0.5598], ["P", "4c", 0.2652, 0.25, 0.8721]], "relaxed_in": "r²SCAN", "starting_structure": "a calculated one from the Materials Project", "slab": {"atoms": 60, "thickness_A": 12.1, "surface_cell": {"a": 7.59, "b": 9.71, "gamma": 90.0}}}, "ground_state": {"method": "r²SCAN", "program": "dft", "energy_above_hull_meV_per_atom": 0, "magnetic_order": "ferromagnetic", "kind_of_order_is_decided_in_this_method": false}, "notes_on_the_results": {"notes": ["The cut breaks 16.3 Zr–Mn (2.91 to 3.13 Å), 10.9 Mn–P (2.40 to 2.44 Å), 10.9 Zr–P (2.67 to 2.68 Å), 8.1 Zr–Zr (3.26 to 3.42 Å) and 2.7 Mn–Mn (2.67 Å) bonds per nm², for the two new faces together.", "The remaining notes are on the crystal's structure and ground state.", "Learned potentials relaxed some other structures of this formula and put them higher, and DFT didn't calculate them, so one may still be lower.", "The magnetic order is undecided, since the lowest states are too close to rank with confidence."]}, "run_times": {"this_property": ["The learned potential PET-OMat, first guess at the structure, which DFT may not use (12 atoms): 10 s on 4 vCPUs (AMD EPYC).", "The learned potential PET-OMat, screening and relaxations of candidate slabs, 3 runs (at most 96 atoms): from 46 s (1 face) to 3.6 min (13 faces) on 16 vCPUs (AMD EPYC), summing to 5.2 min.", "r²SCAN relaxation in a fixed cell, 4 runs (spin-polarised, cell with vacuum, 5 steps): from 51 s (24 atoms, 50 k-points) to 2.9 min (60 atoms, 20 k-points) on 16 vCPUs (AMD EPYC), summing to 6.2 min.", "r²SCAN single point, 6 runs (spin-polarised): from 28 s (12 atoms, 1,215 k-points) to 3.0 min (60 atoms, 48 k-points, cell with vacuum) on 16 vCPUs (AMD EPYC), summing to 7.2 min.", "r²SCAN single point (12 atoms, 1,296 k-points, spin-polarised): 3.8 min on 4 vCPUs (Intel Xeon Platinum 8488C).", "Together these used 5.2 vCPU-hours.", "These runs were for 4 cuts of its faces together."]}}